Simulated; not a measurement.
{"formula": "Hf3Zn7Al2", "space_group": "R-3m", "property": "Bader charges", "method": {"name": "r²SCAN, with Bader's analysis of the density", "program": "our DFT code", "known_error": "In our tests on over 100 crystals, our DFT code's and VASP's mean charges of an element differed by 0.01 e in the median, and by about 0.3 e at most, in perchlorates, where our DFT code's match a calculation with all the electrons."}, "notes": ["Sites are numbered by element in the order of the structure's list, and are given only where an element's atoms differ by 0.05 e or more.", "A Bader charge is not an oxidation state: in a salt it's usually smaller, and in an alloy it also counts how the atoms share the space.", "Our own script averages the atoms' charges, and gives any maximum of the density on a bond between two like atoms of a non-metal or metalloid to those atoms.", "Electrons between the atoms, as in an electride, count as an atom's unless the density has a maximum there.", "The values leave out spin–orbit coupling."], "caution": "The crystal's structure or ground state is in some doubt; see the notes after the results.", "values": {"mean_charges_e": {"Hf": 1.16, "Zn": -0.65, "Al": 0.52}, "charges_of_unlike_sites_e": {"Hf1": 1.07, "Hf2": 1.21, "Zn1": -0.39, "Zn2": -0.69}, "mean_basin_volumes_Å3": {"Hf": 17.1, "Zn": 16.1, "Al": 12.8}}, "structure": {"cell": {"a": 5.167, "c": 24.597}, "sites": [["Hf", "3a", 0, 0, 0], ["Hf", "6c", 0, 0, 0.1417], ["Zn", "3b", 0, 0, 0.5], ["Zn", "18h", 0.163, 0.837, 0.248], ["Al", "6c", 0, 0, 0.3347]], "relaxed_in": "r²SCAN", "starting_structure": "a calculated one from the Alexandria database"}, "ground_state": {"method": "r²SCAN", "program": "our DFT code", "energy_above_hull_meV_per_atom": 71, "magnetic_order": "ferrimagnetic", "kind_of_order_is_decided_in_this_method": false}, "notes_on_the_results": {"notes": ["The remaining notes are on the crystal's structure and ground state.", "The magnetic order is undecided, since the lowest states are too close to rank with confidence. DFT often gives a metal weak moments that the real one lacks, so this one's may not be real."]}, "run_times": {"this_property": ["Our DFT code, r²SCAN single point with Bader charges (12 atoms, 500 k-points, spin-polarised): 25 s on 16 vCPUs (AMD EPYC)."]}}